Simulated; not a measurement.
{"formula": "AgCuPS4", "space_group": "I-4", "property": "relaxed structure and formation energy", "method": {"name": "r²SCAN", "program": "dft", "known_error": "On compounds other than oxides and halides in our tests, it missed measured formation enthalpies by 0.06 eV per atom and volumes by 1.6% on average. Its competing phases and elements may have used any of our builds. Put on one zero, their energies agreed within 0.13 meV per atom in nine of ten, but about one magnetic run in fifty ended in another state."}, "notes": ["A learned potential took the relaxation's first steps, and DFT finished it. No distortion of lower symmetry was looked for, except any that an order of spins or orbitals brings, so the crystal may be unstable against one.", "The hull is built from a list of measured and predicted phases of these elements, in the same method. Most of those were relaxed by a learned potential and then loosely by DFT, which in a few left the potential's cell as it was.", "In our tests the cohesive energies of 22 transition metals missed by 0.4 eV per atom on average, and a compound carries its elements' errors in proportion.", "The states at the Fermi level are averaged over about 0.1 eV.", "The formation energy is relative to fcc Ag, fcc Cu, black P (measured enthalpies usually start from red P or else from white P, which lies higher) and orthorhombic S₈.", "Our list of phases has no other structure of this formula, so none was compared."], "structure": {"cell": {"a": 5.926, "c": 8.62}, "sites": [["Ag", "2a", 0, 0, 0], ["Cu", "2b", 0, 0, 0.5], ["P", "2c", 0, 0.5, 0.25], ["S", "8g", 0.1926, 0.2729, 0.3713]], "relaxed_in": "r²SCAN", "before_relaxation": {"source": "a calculated one from the Alexandria database", "space_group": "I-4", "cell": {"a": 5.947, "c": 8.81}, "sites": [["Ag", "2a", 0, 0, 0], ["Cu", "2b", 0, 0, 0.5], ["P", "2c", 0, 0.5, 0.25], ["S", "8g", 0.1925, 0.2733, 0.3705]]}}, "values": {"formation_energy_eV_per_atom": -0.26, "energy_above_hull_meV_per_atom": 23, "cohesive_energy_eV_per_atom": 3.4, "band_gap_eV": 0.0, "states_at_fermi_level_per_eV_per_atom": 0.66, "unenhanced_sommerfeld_coefficient_mJ_per_K2_per_mol_of_atoms": 1.55, "density_g_per_cm3": 3.63, "volume_Å3_per_atom": 21.62, "magnetic_order": "none", "dimensions_of_bonding": 3, "is_polar": false, "nearest_neighbours_Å": {"P–S": 2.05, "Cu–S": 2.27, "Ag–S": 2.52}, "neighbours": {"Ag": "4 S at 2.52 Å [AgS₄, with angles of 101 and 128°]", "Cu": "4 S at 2.27 Å [CuS₄ tetrahedron, angles 104 to 121°]", "P": "4 S at 2.05 Å", "S": "1 P at 2.05 Å, 1 Cu at 2.27 Å and 1 Ag at 2.52 Å"}, "lowest_mixture_of_other_formulas": [{"formula": "Ag3PS4", "space_group": "Pmn2_1", "share_of_atoms": 0.381, "formation_energy_eV_per_atom": -0.266, "structure_is_from": "the Materials Project"}, {"formula": "Cu2PS4", "space_group": "I-42m", "share_of_atoms": 0.333, "formation_energy_eV_per_atom": -0.325, "structure_is_from": "Alexandria"}, {"formula": "CuPS3", "space_group": "P4_2/mnm", "share_of_atoms": 0.238, "formation_energy_eV_per_atom": -0.308, "structure_is_from": "the Materials Project"}, {"formula": "S", "share_of_atoms": 0.048}], "energy_above_that_mixture_meV_per_atom": 23}, "notes_on_the_results": {"notes": ["Through its 4 S, Ag shares corners with 4 Cu and 4 P. Through its 4 S, Cu shares corners with 4 Ag and 4 P. Through its 4 S, P shares corners with 4 Ag and 4 Cu.", "No lower state came from starting with parallel or opposed spins."]}, "run_times": {"relaxation_and_ground_state": ["The learned potential PET-MAD, first guess at the structure, which DFT may not use (7 atoms): 15 s on 4 vCPUs (AMD EPYC).", "r²SCAN single point, 8 runs: from 10 s (7 atoms, 6×6×6 k-mesh, light settings) to 37 s (14 atoms, 100 k-points, spin-polarised, light settings) on 4 vCPUs (AMD EPYC), summing to 2.8 min.", "r²SCAN single point, 2 runs (14 atoms, 108 k-points, spin-polarised, light settings): 17 to 27 s each on 16 vCPUs (AMD EPYC).", "r²SCAN relaxation (7 atoms, 245 k-points, 5 steps): 12 s on 16 vCPUs (AMD EPYC).", "r²SCAN single point with band energies (7 atoms, 300 k-points, bands at 209 k-points): 13 s on 16 vCPUs (AMD EPYC).", "Together these used 31 vCPU-minutes."]}}